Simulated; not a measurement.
{"formula": "Ca2MnO4", "space_group": "Cmce", "property": "magnetocrystalline anisotropy and orbital moments", "method": {"name": "r²SCAN with spin–orbit coupling, in the projected form, by second variation, without the spins' canting", "program": "dft", "known_error": "On insulators with first-row d³ or high-spin d⁵ ions in our tests, it missed the measured anisotropy by up to 0.35 meV per magnetic atom. On eight of those in the DFT code, second variation missed by up to 0.13 meV, which was half of that crystal's measured value, and gave the wrong sign for one with a tiny anisotropy. r²SCAN has no unique form for spins that can tilt. On 60 random magnets with small cells, in the DFT code but with older PAW data and coarser k-meshes, the spin–orbit part in its multicollinear form, which we trust less, differed from the projected form's by a median of 21%, and had the other sign for 6."}, "notes": ["These values belong to the calculated collinear order, which may well not be the real one, and another order would have others.", "In the calculated order, spins are opposed in all of the Mn–Mn pairs at 3.66 Å and in none at 5.17 Å. The real crystal's pattern can be another.", "Spin–orbit coupling is added to the collinear state by second variation. In r²SCAN the spin moments within atomic spheres are Mn ±2.39 μB. This calculation leaves out the U, so its moments and gap differ from the ground state's. Without spin–orbit coupling, and on a rough k-mesh, the gap is about 1.5 eV.", "The anisotropy is for 0 K, and includes the dipolar energy. We haven't tested the orbital moments against measurements.", "The remaining notes are on the crystal's structure and ground state.", "In our tests on oxides, the gap in r²SCAN with a U missed measured ones by 0.5 eV on average, and was about as often too wide as too narrow.", "r²SCAN+U can choose the wrong magnetic order, or give one to a crystal that really has none."], "caution": "Some of these results are doubtful; see the notes after them.", "structure": {"cell": {"a": 12.068, "b": 5.169, "c": 5.169}, "sites": [["Ca", "8d", 0.3514, 0, 0], ["Mn", "4a", 0, 0, 0], ["O", "8d", 0.161, 0, 0], ["O", "8f", 0, 0.2053, 0.2947]], "relaxed_in": "r²SCAN+U (U = 1.7 eV on Mn)", "starting_structure": "a calculated one from the Open Quantum Materials Database"}, "values": {"anisotropy_constant_MJ_per_m3": 0.086, "anisotropy_energy_meV_per_magnetic_atom": 0.043, "easy_axis": "a", "direction_is_clear_of_the_known_error": false, "orbital_moments_μB": {"spins along a": {"Mn": -0.015}, "spins along c": {"Mn": -0.014}}}, "ground_state": {"method": "r²SCAN+U", "program": "dft", "energy_above_hull_meV_per_atom": 0, "magnetic_order": "antiferromagnetic"}, "notes_on_the_results": {"notes": ["The easiest direction comes out as a. Spins along c cost 0.043 meV per magnetic atom more, and along b, the hardest, 0.043. The barrier between the first two is K = 0.086 MJ/m³, to within about 0.001 from the k-points and their smearing. K is less than semilocal functionals usually miss by in an insulator, so which direction is easier isn't settled.", "In meV per magnetic atom, the energy along c less that along a is made of +0.0288 from spin–orbit coupling in second variation and +0.0143 from the dipolar fields between the atoms (without a sample's shape). Half the change in each element's spin–orbit energy is Ca −0.0009, Mn +0.0288, O +0.0016. That splits what two elements cause together equally between them, and would add up to the first part if second order were exact.", "Orbital moments are means over a site's atoms, projected on orthogonalised (Löwdin) atomic orbitals, in second variation, and positive where parallel to the atom's spin.", "The dipolar part is summed over the spin density of the run without spin–orbit coupling. It leaves out each atom's field on itself, taking an atom to be all the points that lie nearest to it. With touching spheres as the atoms, it would be +0.0176 meV per magnetic atom, in place of +0.0143.", "In its projected form, r²SCAN sees the spin density only along the direction that is being tested, so a tilt of the spins away from that direction has no exchange field. Symmetry lets the spins cant when they lie along some of these directions. The projected form leaves out the energy of that canting, which can exceed the whole anisotropy, and reverse its sign. Second variation in the multicollinear form, which includes canting but can also give an ion a false anisotropy, above all one of spin ½, would make the whole energy along c less that along a +0.010 meV per magnetic atom, in place of +0.043.", "The finest k-mesh has 600 points, with a smearing of 0.05 eV. The directions are compared by their free energies at that smearing. The PAW data and the cutoff, of 594 eV, are the defaults of the DFT code."]}, "run_times": {"this_property": ["r²SCAN single point (14 atoms, 75 k-points, spin-polarised): 29 s on 4 vCPUs (Intel Xeon).", "NumPy and SciPy, dipolar sum over the spin density: 14 s on 4 vCPUs (Intel Xeon).", "r²SCAN single point with force-theorem magnetic anisotropy, continued from the converged state, 2 runs (14 atoms, 75 k-points, 600-point k-mesh for the non-self-consistent bands, spin-polarised): 6.2 to 6.5 min each on 4 vCPUs (Intel Xeon).", "Together these used 54 vCPU-minutes."]}}